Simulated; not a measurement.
{"series": "Capture at the (0/-1) level of interstitial H, in several hosts", "what_changes": "the host", "about": "These values are gathered from the members' own records, and the series may have further members that aren't given here. A pair of members is compared in the methods that have both. The methods disagree on it if two put it in opposite orders, each by more than any stated margin, and it's otherwise too close to tell if one is within that margin. Signs are counted likewise. A percentage is null where the mean size is within the margin. Agreement between methods doesn't show that they're right.", "quantities": [{"quantity": "the level above the valence band, in eV", "methods_and_checks": ["DFT, in supercells of 120 to 224 sites, with the screened hybrid HSE06, r²SCAN with 1/ε∞ of exact exchange (DD-r²SCAN), the middle-range hybrid HISS and plain r²SCAN. Each has its own band edges and its own curves, along the line between the two charges' minima. A small v is a vacancy. HSE06's levels passed their lab check, missing 55 measured ones, mostly in Si, Ge and GaN, by 0.13 eV on average (10% of the gap), while HISS's and r²SCAN's failed it. HSE06's differences within a host missed by 0.14 eV, nearly their own mean size, its only three in oxides were about 0.4 eV too shallow, and no gate oxide or silicon nitride was checked."], "members": [{"member": "H_i in SiGe, ordered as zinc blende (the real alloy is random)", "note": "0 is never the stable charge.", "r²SCAN": 0.04}, {"member": "H_i in bulk 2H-MoS₂", "note": "It's outside the gap in HISS.", "HSE06": 1.15, "HISS": 1.33}, {"member": "H_i in bulk 2H-WS₂", "HSE06": 1.16, "DD-r²SCAN": 1.16, "HISS": 1.3}, {"member": "H_i in zinc-blende CdTe", "note": "0 is never the stable charge. Its own record has further notes.", "DD-r²SCAN": 0.91}, {"member": "H_i in zinc-blende AlAs", "note": "0 is never the stable charge.", "HSE06": 0.47}, {"member": "H_i in zinc-blende ZnTe", "note": "0 is never the stable charge. Its own record has further notes.", "DD-r²SCAN": 0.75, "r²SCAN": 0.42}, {"member": "H_i in zinc-blende ZnSe", "note": "0 is never the stable charge.", "DD-r²SCAN": 1.37, "HISS": 1.45}, {"member": "H_i in 4H-SiC", "note": "0 is never the stable charge. Its own record has further notes.", "HSE06": 1.24, "DD-r²SCAN": 1.36, "HISS": 1.51}, {"member": "H_i in wurtzite GaN", "note": "0 is never the stable charge.", "HSE06": 2.01, "DD-r²SCAN": 2.25, "HISS": 2.4, "r²SCAN": 1.48}, {"member": "H_i in zinc-blende ZnS", "note": "0 is never the stable charge.", "HSE06": 1.68, "DD-r²SCAN": 1.95, "HISS": 2.01, "r²SCAN": 1.24}, {"member": "H_i in diamond", "HSE06": 3.93, "DD-r²SCAN": 4.12, "HISS": 4.45, "r²SCAN": 3.36}, {"member": "H_i in rhombohedral LaAlO₃", "note": "0 is never the stable charge. Its own record has further notes.", "HSE06": 3.24, "DD-r²SCAN": 3.74, "HISS": 3.8, "r²SCAN": 2.5}, {"member": "H_i in bulk hexagonal BN", "note": "0 is never the stable charge. Its own record has further notes.", "HSE06": 2.48, "DD-r²SCAN": 3.09, "HISS": 2.85, "r²SCAN": 2.02}, {"member": "H_i in quartz-type GeO₂", "note": "0 is never the stable charge. Its own record has further notes.", "HSE06": 4.44, "DD-r²SCAN": 5.81, "HISS": 5.22, "r²SCAN": 3.51}, {"member": "H_i in wurtzite AlN", "note": "0 is never the stable charge.", "DD-r²SCAN": 2.88, "HISS": 2.79}, {"member": "H_i in Hf₀.₅Zr₀.₅O₂ in hafnia's polar orthorhombic form, with Hf and Zr in alternate (001) planes", "note": "0 is never the stable charge. Its own record has further notes.", "HSE06": 2.76, "DD-r²SCAN": 3.1, "HISS": 3.33, "r²SCAN": 1.99}, {"member": "H_i in bixbyite Sc₂O₃", "note": "0 is never the stable charge.", "HSE06": 2.19, "DD-r²SCAN": 2.75, "HISS": 2.77}, {"member": "H_i in monoclinic HfO₂", "note": "0 is never the stable charge.", "HSE06": 2.68, "DD-r²SCAN": 3.2, "HISS": 3.3, "r²SCAN": 1.99}, {"member": "H_i in polar orthorhombic HfO₂", "note": "0 is never the stable charge. Its own record has further notes.", "HSE06": 2.58, "DD-r²SCAN": 3.02, "HISS": 3.15}, {"member": "H_i in rock-salt MgO", "note": "0 is never the stable charge.", "HSE06": 4.16, "DD-r²SCAN": 5.27, "HISS": 4.74, "r²SCAN": 3.51}, {"member": "H_i in θ-Al₂O₃", "note": "0 is never the stable charge.", "HSE06": 3.27, "DD-r²SCAN": 4.44, "HISS": 3.89, "r²SCAN": 2.51}, {"member": "H_i in orthorhombic Si₂N₂O", "note": "0 is never the stable charge. Its own record has further notes.", "HSE06": 3.21, "DD-r²SCAN": 4.24, "HISS": 3.86, "r²SCAN": 2.61}, {"member": "H_i in hafnon, HfSiO₄", "note": "0 is never the stable charge. Its own record has further notes.", "HSE06": 3.4, "DD-r²SCAN": 4.26, "HISS": 4.11, "r²SCAN": 2.61}, {"member": "H_i in α-quartz SiO₂", "note": "0 is never the stable charge. Its own record has further notes.", "HSE06": 4.68, "DD-r²SCAN": 6.59, "HISS": 5.5, "r²SCAN": 3.87}, {"member": "H_i in α-Al₂O₃", "note": "0 is never the stable charge.", "HSE06": 4.9, "DD-r²SCAN": 6.06, "HISS": 5.57, "r²SCAN": 4.17}, {"member": "H_i in fluorite CaF₂", "note": "0 is never the stable charge.", "HSE06": 5.69, "DD-r²SCAN": 8.08, "HISS": 6.62, "r²SCAN": 4.67}, {"member": "H_i in wurtzite BeO", "note": "0 is never the stable charge.", "HSE06": 4.76, "DD-r²SCAN": 5.99, "HISS": 5.42, "r²SCAN": 4.04}]}, {"quantity": "the mean of the two charges' relaxation energies, in eV", "methods_and_checks": ["DFT, in supercells of 120 to 224 sites, with the screened hybrid HSE06, r²SCAN with 1/ε∞ of exact exchange (DD-r²SCAN), the middle-range hybrid HISS and plain r²SCAN. Each has its own band edges and its own curves, along the line between the two charges' minima. A small v is a vacancy. These missed their lab check: 20 in HSE06, mostly in GaN, were too large by 0.17 eV on average (53% of their mean), as an offset and not a factor, though changes within a host were good to 28%."], "members": [{"member": "H_i in SiGe, ordered as zinc blende (the real alloy is random)", "note": "0 is never the stable charge. r²SCAN's rests on an extended curve.", "r²SCAN": 0.06}, {"member": "H_i in bulk 2H-MoS₂", "r²SCAN": 0.09}, {"member": "H_i in bulk 2H-WS₂"}, {"member": "H_i in zinc-blende CdTe", "note": "0 is never the stable charge. Its own record has further notes. HISS's and r²SCAN's rest on an extended curve. In HSE06 and DD-r²SCAN the relaxation energy of H_i(-1) is from a calculated point that the curves leave out, where the carrier has partly spread.", "HSE06": 1.04, "DD-r²SCAN": 1.1, "HISS": 1.24}, {"member": "H_i in zinc-blende AlAs", "note": "0 is never the stable charge. HSE06's, DD-r²SCAN's, HISS's and r²SCAN's rest on an extended curve.", "r²SCAN": 0.74}, {"member": "H_i in zinc-blende ZnTe", "note": "0 is never the stable charge. Its own record has further notes. HSE06's, DD-r²SCAN's, HISS's and r²SCAN's rest on an extended curve.", "HSE06": 1.36, "DD-r²SCAN": 1.39, "HISS": 1.5, "r²SCAN": 1.3}, {"member": "H_i in zinc-blende ZnSe", "note": "0 is never the stable charge. r²SCAN's rests on an extended curve.", "HSE06": 0.91, "DD-r²SCAN": 0.99, "HISS": 1.07}, {"member": "H_i in 4H-SiC", "note": "0 is never the stable charge. Its own record has further notes.", "DD-r²SCAN": 0.69, "HISS": 0.8, "r²SCAN": 0.58}, {"member": "H_i in wurtzite GaN", "note": "0 is never the stable charge.", "DD-r²SCAN": 1.02, "HISS": 1.13}, {"member": "H_i in zinc-blende ZnS", "note": "0 is never the stable charge.", "DD-r²SCAN": 1.02}, {"member": "H_i in diamond"}, {"member": "H_i in rhombohedral LaAlO₃", "note": "0 is never the stable charge. Its own record has further notes.", "HSE06": 1.71, "DD-r²SCAN": 1.77, "HISS": 1.85, "r²SCAN": 1.63}, {"member": "H_i in bulk hexagonal BN", "note": "0 is never the stable charge. Its own record has further notes.", "HISS": 1.18}, {"member": "H_i in quartz-type GeO₂", "note": "0 is never the stable charge. Its own record has further notes. r²SCAN's rests on an extended curve.", "HSE06": 2.17, "DD-r²SCAN": 2.49, "HISS": 2.5, "r²SCAN": 1.93}, {"member": "H_i in wurtzite AlN", "note": "0 is never the stable charge.", "HSE06": 1.31, "DD-r²SCAN": 1.41, "HISS": 1.48, "r²SCAN": 1.19}, {"member": "H_i in Hf₀.₅Zr₀.₅O₂ in hafnia's polar orthorhombic form, with Hf and Zr in alternate (001) planes", "note": "0 is never the stable charge. Its own record has further notes.", "HSE06": 2.63, "DD-r²SCAN": 2.74, "HISS": 2.97}, {"member": "H_i in bixbyite Sc₂O₃", "note": "0 is never the stable charge.", "HSE06": 1.54, "DD-r²SCAN": 1.65, "HISS": 1.74, "r²SCAN": 1.36}, {"member": "H_i in monoclinic HfO₂", "note": "0 is never the stable charge.", "HSE06": 1.83, "DD-r²SCAN": 1.92, "HISS": 2.0, "r²SCAN": 1.7}, {"member": "H_i in polar orthorhombic HfO₂", "note": "0 is never the stable charge. Its own record has further notes.", "HSE06": 2.16, "DD-r²SCAN": 2.2, "HISS": 2.31, "r²SCAN": 1.96}, {"member": "H_i in rock-salt MgO", "note": "0 is never the stable charge.", "HSE06": 1.93, "DD-r²SCAN": 2.14, "HISS": 2.18, "r²SCAN": 1.82}, {"member": "H_i in θ-Al₂O₃", "note": "0 is never the stable charge.", "HSE06": 2.45, "DD-r²SCAN": 2.66, "HISS": 2.67, "r²SCAN": 2.31}, {"member": "H_i in orthorhombic Si₂N₂O", "note": "0 is never the stable charge. Its own record has further notes.", "DD-r²SCAN": 2.48, "HISS": 2.52, "r²SCAN": 2.24}, {"member": "H_i in hafnon, HfSiO₄", "note": "0 is never the stable charge. Its own record has further notes.", "HSE06": 2.26, "DD-r²SCAN": 2.49, "HISS": 2.58, "r²SCAN": 2.1}, {"member": "H_i in α-quartz SiO₂", "note": "0 is never the stable charge. Its own record has further notes.", "HSE06": 2.64, "DD-r²SCAN": 2.82, "HISS": 2.84, "r²SCAN": 2.51}, {"member": "H_i in α-Al₂O₃", "note": "0 is never the stable charge.", "HSE06": 2.44, "DD-r²SCAN": 2.66, "HISS": 2.68, "r²SCAN": 2.37}, {"member": "H_i in fluorite CaF₂", "note": "0 is never the stable charge.", "HSE06": 2.13, "DD-r²SCAN": 2.23, "HISS": 2.2, "r²SCAN": 2.05}, {"member": "H_i in wurtzite BeO", "note": "0 is never the stable charge.", "HSE06": 2.47, "DD-r²SCAN": 2.69, "HISS": 2.69, "r²SCAN": 2.39}]}, {"quantity": "the classical barrier to capturing an electron, in eV, where the level is in the gap and the curves give one under 2.5", "methods_and_checks": ["DFT, in supercells of 120 to 224 sites, with the screened hybrid HSE06, r²SCAN with 1/ε∞ of exact exchange (DD-r²SCAN), the middle-range hybrid HISS and plain r²SCAN. Each has its own band edges and its own curves, along the line between the two charges' minima. A small v is a vacancy. These missed their lab check: half of 16 in HSE06 were 0.12 to 2.3 eV where the measured activation energy is under 0.09, so a high one doesn't show that the real capture is slow."], "members": [{"member": "H_i in SiGe, ordered as zinc blende (the real alloy is random)", "note": "0 is never the stable charge. HSE06's, DD-r²SCAN's, HISS's and r²SCAN's rest on an extended curve."}, {"member": "H_i in bulk 2H-MoS₂", "note": "HSE06's, DD-r²SCAN's and r²SCAN's rest on an extended curve.", "HSE06": 0.0, "DD-r²SCAN": 0.04, "r²SCAN": 0.01}, {"member": "H_i in bulk 2H-WS₂", "note": "DD-r²SCAN's and r²SCAN's rest on an extended curve.", "HSE06": 0.09, "HISS": 0.06, "r²SCAN": 0.02}, {"member": "H_i in zinc-blende CdTe", "note": "0 is never the stable charge. Its own record has further notes."}, {"member": "H_i in zinc-blende AlAs", "note": "0 is never the stable charge. HSE06's, DD-r²SCAN's, HISS's and r²SCAN's rest on an extended curve."}, {"member": "H_i in zinc-blende ZnTe", "note": "0 is never the stable charge. Its own record has further notes.", "DD-r²SCAN": 0.0, "HISS": 0.0}, {"member": "H_i in zinc-blende ZnSe", "note": "0 is never the stable charge.", "HSE06": 0.04, "HISS": 0.07, "r²SCAN": 0.0}, {"member": "H_i in 4H-SiC", "note": "0 is never the stable charge. Its own record has further notes."}, {"member": "H_i in wurtzite GaN", "note": "0 is never the stable charge.", "HSE06": 0.0, "DD-r²SCAN": 0.02, "HISS": 0.04, "r²SCAN": 0.0}, {"member": "H_i in zinc-blende ZnS", "note": "0 is never the stable charge."}, {"member": "H_i in diamond"}, {"member": "H_i in rhombohedral LaAlO₃", "note": "0 is never the stable charge. Its own record has further notes. HSE06's, DD-r²SCAN's and HISS's rest on an extended curve.", "HSE06": 0.0, "DD-r²SCAN": 0.02, "HISS": 0.0, "r²SCAN": 0.0}, {"member": "H_i in bulk hexagonal BN", "note": "0 is never the stable charge. Its own record has further notes. HSE06's rests on an extended curve."}, {"member": "H_i in quartz-type GeO₂", "note": "0 is never the stable charge. Its own record has further notes.", "DD-r²SCAN": 0.0, "HISS": 0.05}, {"member": "H_i in wurtzite AlN", "note": "0 is never the stable charge."}, {"member": "H_i in Hf₀.₅Zr₀.₅O₂ in hafnia's polar orthorhombic form, with Hf and Zr in alternate (001) planes", "note": "0 is never the stable charge. Its own record has further notes."}, {"member": "H_i in bixbyite Sc₂O₃", "note": "0 is never the stable charge."}, {"member": "H_i in monoclinic HfO₂", "note": "0 is never the stable charge.", "r²SCAN": 0.09}, {"member": "H_i in polar orthorhombic HfO₂", "note": "0 is never the stable charge. Its own record has further notes. HSE06's, DD-r²SCAN's and r²SCAN's rest on an extended curve.", "HSE06": 0.08, "r²SCAN": 0.07}, {"member": "H_i in rock-salt MgO", "note": "0 is never the stable charge.", "HSE06": 0.02, "HISS": 0.06, "r²SCAN": 0.01}, {"member": "H_i in θ-Al₂O₃", "note": "0 is never the stable charge. HSE06's and r²SCAN's rest on an extended curve.", "HSE06": 0.02, "HISS": 0.07, "r²SCAN": 0.01}, {"member": "H_i in orthorhombic Si₂N₂O", "note": "0 is never the stable charge. Its own record has further notes."}, {"member": "H_i in hafnon, HfSiO₄", "note": "0 is never the stable charge. Its own record has further notes. DD-r²SCAN's rests on an extended curve."}, {"member": "H_i in α-quartz SiO₂", "note": "0 is never the stable charge. Its own record has further notes.", "HSE06": 0.07, "r²SCAN": 0.01}, {"member": "H_i in α-Al₂O₃", "note": "0 is never the stable charge.", "HSE06": 0.09, "r²SCAN": 0.05}, {"member": "H_i in fluorite CaF₂", "note": "0 is never the stable charge."}, {"member": "H_i in wurtzite BeO", "note": "0 is never the stable charge."}]}, {"quantity": "the classical barrier to capturing a hole, in eV, where the level is in the gap and the curves give one under 2.5", "methods_and_checks": ["DFT, in supercells of 120 to 224 sites, with the screened hybrid HSE06, r²SCAN with 1/ε∞ of exact exchange (DD-r²SCAN), the middle-range hybrid HISS and plain r²SCAN. Each has its own band edges and its own curves, along the line between the two charges' minima. A small v is a vacancy. These missed their lab check: half of 16 in HSE06 were 0.12 to 2.3 eV where the measured activation energy is under 0.09, so a high one doesn't show that the real capture is slow."], "members": [{"member": "H_i in SiGe, ordered as zinc blende (the real alloy is random)", "note": "0 is never the stable charge. HSE06's, DD-r²SCAN's and r²SCAN's rest on an extended curve.", "HSE06": 0.02, "DD-r²SCAN": 0.03, "r²SCAN": 0.0}, {"member": "H_i in bulk 2H-MoS₂", "note": "HSE06's is over 2.5."}, {"member": "H_i in bulk 2H-WS₂", "note": "HSE06's is over 2.5."}, {"member": "H_i in zinc-blende CdTe", "note": "0 is never the stable charge. Its own record has further notes. HSE06's, HISS's and r²SCAN's rest on an extended curve.", "HSE06": 0.05, "HISS": 0.05, "r²SCAN": 0.0}, {"member": "H_i in zinc-blende AlAs", "note": "0 is never the stable charge. HSE06's, DD-r²SCAN's, HISS's and r²SCAN's rest on an extended curve.", "HSE06": 0.01, "DD-r²SCAN": 0.0, "HISS": 0.0, "r²SCAN": 0.05}, {"member": "H_i in zinc-blende ZnTe", "note": "0 is never the stable charge. Its own record has further notes. HSE06's, DD-r²SCAN's and r²SCAN's rest on an extended curve.", "HSE06": 0.09, "DD-r²SCAN": 0.07}, {"member": "H_i in zinc-blende ZnSe", "note": "0 is never the stable charge. HSE06's, DD-r²SCAN's, HISS's and r²SCAN's rest on an extended curve.", "r²SCAN": 0.02}, {"member": "H_i in 4H-SiC", "note": "0 is never the stable charge. Its own record has further notes. DD-r²SCAN's, HISS's and r²SCAN's rest on an extended curve.", "r²SCAN": 0.05}, {"member": "H_i in wurtzite GaN", "note": "0 is never the stable charge. r²SCAN's rests on an extended curve."}, {"member": "H_i in zinc-blende ZnS", "note": "0 is never the stable charge. HSE06's, DD-r²SCAN's and r²SCAN's rest on an extended curve."}, {"member": "H_i in diamond", "note": "HSE06's is over 2.5."}, {"member": "H_i in rhombohedral LaAlO₃", "note": "0 is never the stable charge. Its own record has further notes. HSE06's is not found, as the level stops moving."}, {"member": "H_i in bulk hexagonal BN", "note": "0 is never the stable charge. Its own record has further notes. In HSE06 the carrier moves to other atoms on the way to the valence band, and the curves follow it."}, {"member": "H_i in quartz-type GeO₂", "note": "0 is never the stable charge. Its own record has further notes. HSE06's and r²SCAN's rest on an extended curve."}, {"member": "H_i in wurtzite AlN", "note": "0 is never the stable charge."}, {"member": "H_i in Hf₀.₅Zr₀.₅O₂ in hafnia's polar orthorhombic form, with Hf and Zr in alternate (001) planes", "note": "0 is never the stable charge. Its own record has further notes."}, {"member": "H_i in bixbyite Sc₂O₃", "note": "0 is never the stable charge. HSE06's, DD-r²SCAN's, HISS's and r²SCAN's rest on an extended curve.", "r²SCAN": 0.03}, {"member": "H_i in monoclinic HfO₂", "note": "0 is never the stable charge. HSE06's and r²SCAN's rest on an extended curve.", "r²SCAN": 0.07}, {"member": "H_i in polar orthorhombic HfO₂", "note": "0 is never the stable charge. Its own record has further notes. DD-r²SCAN's, HISS's and r²SCAN's rest on an extended curve.", "r²SCAN": 0.01}, {"member": "H_i in rock-salt MgO", "note": "0 is never the stable charge."}, {"member": "H_i in θ-Al₂O₃", "note": "0 is never the stable charge. HISS's and r²SCAN's rest on an extended curve.", "r²SCAN": 0.06}, {"member": "H_i in orthorhombic Si₂N₂O", "note": "0 is never the stable charge. Its own record has further notes. HSE06's is 0.3 to 0.5, by where the extension begins. r²SCAN's rests on an extended curve. In HSE06 the range of the hole's barrier includes an extension from a point at which two orbitals seem to mix, which tends to be too high. In DD-r²SCAN and HISS the carrier moves to other atoms on the way to the valence band, and the curves follow it."}, {"member": "H_i in hafnon, HfSiO₄", "note": "0 is never the stable charge. Its own record has further notes."}, {"member": "H_i in α-quartz SiO₂", "note": "0 is never the stable charge. Its own record has further notes. HSE06's and HISS's rest on an extended curve."}, {"member": "H_i in α-Al₂O₃", "note": "0 is never the stable charge. HISS's and r²SCAN's rest on an extended curve."}, {"member": "H_i in fluorite CaF₂", "note": "0 is never the stable charge."}, {"member": "H_i in wurtzite BeO", "note": "0 is never the stable charge."}]}]}